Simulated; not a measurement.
{"formula": "CaBiIn2Te4", "space_group": "P2/m", "property": "relaxed structure and formation energy", "method": {"name": "r²SCAN+rVV10", "program": "our DFT code"}, "notes": ["A learned potential took the relaxation's first steps, and DFT finished it. No distortion of lower symmetry was looked for, except any that an order of spins or orbitals brings, so the crystal may be unstable against one.", "The values with spin–orbit coupling rest on a further run, with no atom moved. All the others leave it out. In our tests on six compounds, our DFT code and VASP differed by 0.01 eV per atom on average in the coupling's effect on the formation energy.", "The hull is built from a list of measured and predicted phases of these elements, in the same method. Most of those were relaxed by a learned potential and then loosely by DFT, which in a few left the potential's cell as it was.", "Without spin–orbit coupling, which lowers free atoms of Tl, Pb, Bi and Po, the cohesive energy is too high.", "The states at the Fermi level are averaged over about 0.1 eV.", "A label such as In1 counts that element's sites, in the structure's order.", "Our list of phases has no other structure of this formula, so none was compared."], "values": {"formation_energy_eV_per_atom": -0.668, "energy_above_hull_meV_per_atom": 90, "cohesive_energy_eV_per_atom": 3.18, "band_gap_eV": 0.0, "states_at_fermi_level_per_eV_per_atom": 0.33, "unenhanced_sommerfeld_coefficient_mJ_per_K2_per_mol_of_atoms": 0.77, "density_g_per_cm3": 6.43, "volume_Å3_per_atom": 31.92, "magnetic_order": "none", "formation_energy_with_spin_orbit_eV_per_atom": -0.652, "band_gap_with_spin_orbit_eV": 0.0, "states_at_fermi_level_with_spin_orbit_per_eV_per_atom": 0.32, "dimensions_of_bonding": 3, "is_polar": false, "nearest_neighbours_Å": {"Ca–Te": 3.16, "Bi–Te": 3.17, "In–Te": 3.17}, "neighbours": {"Ca": "6 Te at 3.16 Å [CaTe₆ octahedron]", "Bi": "6 Te at 3.17 Å [BiTe₆ octahedron]", "In1": "6 Te (4 at 3.17 and 2 at 3.18 Å) [InTe₆ octahedron]", "In2": "6 Te (4 at 3.18 and 2 at 3.19 Å) [InTe₆ octahedron]", "Te1": "1 Ca at 3.16 Å, 3 In (2 at 3.17 and 1 at 3.19 Å) and 2 Bi at 3.17 Å", "Te2": "2 Ca at 3.16 Å, 1 Bi at 3.17 Å and 3 In at 3.18 Å"}, "lowest_mixture_of_other_formulas": [{"formula": "InTe", "space_group": "R3m", "share_of_atoms": 0.417, "formation_energy_eV_per_atom": -0.439, "structure_is_by_analogy": true}, {"formula": "CaTe", "space_group": "Fm-3m", "share_of_atoms": 0.25, "formation_energy_eV_per_atom": -1.927, "structure_is_from": "the Materials Project"}, {"formula": "Bi2Te3", "space_group": "R-3m", "share_of_atoms": 0.208, "formation_energy_eV_per_atom": -0.268, "structure_is_from": "the Materials Project"}, {"formula": "BiInTe", "space_group": "Pnma", "share_of_atoms": 0.125, "formation_energy_eV_per_atom": -0.305, "structure_is_from": "OQMD"}], "energy_above_that_mixture_meV_per_atom": 90}, "structure": {"cell": {"a": 7.769, "b": 4.425, "c": 7.851, "beta": 108.87}, "sites": [["Ca", "1a", 0, 0, 0], ["Bi", "1e", 0.5, 0.5, 0], ["In", "1f", 0, 0.5, 0.5], ["In", "1g", 0.5, 0, 0.5], ["Te", "2m", 0.2489, 0, 0.7509], ["Te", "2n", 0.2491, 0.5, 0.2482]], "relaxed_in": "r²SCAN+rVV10", "before_relaxation": {"source": "a calculated one from the Alexandria database", "space_group": "P2/m", "cell": {"a": 7.864, "b": 4.486, "c": 7.966, "beta": 108.85}, "sites": [["Ca", "1a", 0, 0, 0], ["Bi", "1e", 0.5, 0.5, 0], ["In", "1f", 0, 0.5, 0.5], ["In", "1g", 0.5, 0, 0.5], ["Te", "2m", 0.2517, 0, 0.7555], ["Te", "2n", 0.2479, 0.5, 0.2443]]}}, "notes_on_the_results": {"notes": ["Through its 6 Te, Ca shares edges with 2 Ca, 4 Bi and 6 In, and corners with 6 In. Through its 6 Te, Bi shares edges with 4 Ca, 2 Bi and 6 In, and corners with 6 In. Through its 6 Te, In1 shares edges with 4 Ca, 2 Bi and 6 In, and corners with 6 Bi. Through its 6 Te, In2 shares edges with 2 Ca, 4 Bi and 6 In, and corners with 6 Ca.", "The formation energy is relative to fcc Ca, rhombohedral Bi, fcc In and trigonal Te.", "No lower state came from starting with parallel or opposed spins."], "on_the_method": {"known_error": "On compounds with a large volume per atom in our tests, it missed measured formation enthalpies by 0.06 eV per atom and volumes by 1.7% on average. Its competing phases and elements may have used any of our builds. Put on one zero, their energies agreed within 0.13 meV per atom in nine of ten, but about one magnetic run in fifty ended in another state."}}, "run_times": {"relaxation_and_ground_state": ["The learned potential PET-MAD, first guess at the structure, which DFT may not use (8 atoms): 14 s on 4 vCPUs (Intel Xeon).", "Our DFT code, r²SCAN+rVV10 single point, 5 runs (8 atoms): from 11 s (120 k-points, light settings) to 24 s (32 k-points, spin-polarised) on 4 vCPUs (Intel Xeon), summing to 1.7 min.", "Our DFT code, r²SCAN+rVV10 single point, 7 runs: from 7 s (16 atoms, 60 k-points, spin-polarised, light settings) to 18 s (16 atoms, 4×4×4 k-mesh, spin-polarised, light settings) on 16 vCPUs, summing to 86 s.", "Our DFT code, r²SCAN+rVV10 relaxation (8 atoms, 144 k-points, 5 steps): 16 s on 16 vCPUs (Intel Xeon).", "Our DFT code, r²SCAN+rVV10 single point with band energies (8 atoms, 168 k-points, bands at 265 k-points): 31 s on 16 vCPUs (Intel Xeon).", "Our DFT code, r²SCAN+rVV10 single point with density of states (8 atoms, 80 k-points, 640-point k-mesh for the density of states): 15 s on 16 vCPUs (Intel Xeon).", "Our DFT code, r²SCAN+rVV10+SOC single point with density of states (8 atoms, 80 k-points, 640-point k-mesh for the density of states): 21 s on 16 vCPUs (AMD EPYC).", "Together these used 53 vCPU-minutes."]}}